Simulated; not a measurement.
{"formula": "CaAlO(BO3)", "space_group": "Ccc2", "property": "relaxed structure and formation energy", "method": {"name": "r²SCAN", "program": "dft", "known_error": "On oxides and halides in our tests, it missed measured formation enthalpies by 0.07 eV per atom and volumes by 1% on average. Its competing phases and elements may have used any of our builds. Put on one zero, their energies agreed within 0.13 meV per atom in nine of ten, but about one magnetic run in fifty ended in another state."}, "notes": ["A learned potential took the relaxation's first steps, and DFT finished it. No distortion of lower symmetry was looked for, except any that an order of spins or orbitals brings, so the crystal may be unstable against one.", "The hull is built from a list of measured and predicted phases of these elements, in the same method. Most of those were relaxed by a learned potential and then loosely by DFT, which in a few left the potential's cell as it was.", "A label such as O1 counts that element's sites, in the structure's order.", "The formation energy is relative to fcc Ca, fcc Al, α-rhombohedral B and O₂ molecules.", "Our list of phases has no other structure of this formula, so none was compared.", "The gap in r²SCAN is typically 20 to 30% too narrow, by our tests."], "values": {"formation_energy_eV_per_atom": -3.142, "energy_above_hull_meV_per_atom": 10, "cohesive_energy_eV_per_atom": 6.46, "band_gap_eV": 5.46, "gap_is_direct": true, "least_direct_gap_eV": 5.46, "density_g_per_cm3": 2.61, "volume_Å3_per_atom": 12.92, "magnetic_order": "none", "dimensions_of_bonding": 3, "is_polar": true, "nearest_neighbours_Å": {"B–O": 1.36, "Al–O": 1.73, "Ca–O": 2.33}, "neighbours": {"Ca": "6 O at 2.33 to 2.57 Å [1 more O at 3.28 Å]", "Al": "4 O (2 at 1.73, 1 at 1.77 and 1 at 1.79 Å) [AlO₄ tetrahedron, angles 106 to 115°]", "B": "3 O (1 at 1.36 and 2 at 1.38 Å)", "O1": "2 Al at 1.73 Å (113° apart) and 1 Ca at 2.33 Å", "O2": "1 B at 1.36 Å and 3 Ca (1 at 2.33, 1 at 2.35 and 1 at 2.57 Å)", "O3 and O4": "1 B at 1.38 Å, 1 Al at 1.77 to 1.79 Å (B–O–Al 123 to 131°) and 1 Ca at 2.38 to 2.40 Å"}, "shortest_distances_of_other_pairs_Å": {"Ca–B": 2.87, "Al–Al": 2.88, "Ca–Al": 3.57, "Ca–Ca": 3.68}, "lowest_mixture_of_other_formulas": [{"formula": "Ca2B2O5", "space_group": "P2_12_12_1", "share_of_atoms": 0.643, "formation_energy_eV_per_atom": -3.066, "structure_is_from": "the Materials Project"}, {"formula": "Al2O3", "space_group": "R-3c", "share_of_atoms": 0.357, "formation_energy_eV_per_atom": -3.308, "structure_is_from": "the Materials Project"}], "energy_above_that_mixture_meV_per_atom": 10}, "measured": ["Measured at an unlisted temperature: a = 8.269 Å, b = 15.227 Å and c = 5.733 Å (Neues Jahrbuch für Mineralogie. Monatshefte, page 80, 1968; COD 1539083). The relaxed volume is 0.2% larger. In the measured cell, the relaxed fractional coordinates put every atom within 0.08 Å of its measured place.", "Measured: volume 12.89 Å³/atom (diffraction)."], "structure": {"cell": {"a": 8.259, "b": 15.232, "c": 5.751}, "sites": [["Ca", "8d", 0.1426, 0.093, 0], ["Al", "8d", 0.0136, 0.294, 0.2713], ["B", "8d", 0.2368, 0.39, 0.5342], ["O", "8d", 0.0316, 0.2332, 0.018], ["O", "8d", 0.131, 0.0579, 0.5632], ["O", "8d", 0.1511, 0.3671, 0.7316], ["O", "8d", 0.1881, 0.3611, 0.3169]], "relaxed_in": "r²SCAN", "before_relaxation": {"source": "a measured one from the Crystallography Open Database", "space_group": "Ccc2", "cell": {"a": 8.269, "b": 15.227, "c": 5.733}, "sites": [["Ca", "8d", 0.1432, 0.0936, 0], ["Al", "8d", 0.0083, 0.2942, 0.2633], ["B", "8d", 0.2355, 0.3892, 0.5211], ["O", "8d", 0.03, 0.2337, 0.0107], ["O", "8d", 0.1306, 0.0582, 0.5424], ["O", "8d", 0.1563, 0.3657, 0.7241], ["O", "8d", 0.1792, 0.3619, 0.3047]]}}, "notes_on_the_results": {"notes": ["Through its 6 O, Ca shares edges with 1 Ca and 1 B, and corners with 4 Ca (Ca–O–Ca 98 to 111°), 4 Al and 3 B. Through its 4 O, Al shares corners with 4 Ca, 2 Al (Al–O–Al 113°) and 2 B. Through its 3 O, B shares an edge with 1 Ca, and corners with 3 Ca and 2 Al.", "The relaxed crystal is itself among the listed phases, one from the Materials Project, and the Materials Project or the COD lists a sample in its space group.", "No moments survive from a start with parallel spins.", "The band gap is direct, at Γ."]}, "run_times": {"relaxation_and_ground_state": ["r²SCAN single point (28 atoms, 24 k-points, spin-polarised): 38 s on 4 vCPUs (Intel Xeon).", "r²SCAN single point (28 atoms, 120 k-points): 11 s on 16 vCPUs (AMD EPYC).", "r²SCAN relaxation (28 atoms, 24 k-points, 6 steps): 13 s on 16 vCPUs (AMD EPYC).", "r²SCAN single point with band energies (28 atoms, 24 k-points, bands at 70 k-points): 18 s on 16 vCPUs (AMD EPYC).", "r²SCAN single point with band energies (28 atoms, 24 k-points, bands at 6 k-points): 18 s on 4 vCPUs (AMD EPYC).", "Together these used 15 vCPU-minutes."]}}